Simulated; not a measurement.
{"formula": "LiBiZnO4", "space_group": "Imma", "property": "Bader charges", "method": {"name": "r²SCAN, with Bader's analysis of the density", "program": "our DFT code", "known_error": "In our tests on over 100 crystals, our DFT code's and VASP's mean charges of an element differed by 0.01 e in the median, and by about 0.3 e at most, in perchlorates, where our DFT code's match a calculation with all the electrons."}, "notes": ["A Bader charge is not an oxidation state: in a salt it's usually smaller, and in an alloy it also counts how the atoms share the space.", "Our own script averages the atoms' charges, and gives any maximum of the density on a bond between two like atoms of a non-metal or metalloid to those atoms.", "The values leave out spin–orbit coupling.", "The remaining notes are on the crystal's structure and ground state.", "The gap of an oxide of Zn, Cd, In or tetravalent Sn in r²SCAN is often half the real one."], "structure": {"cell": {"a": 6.084, "b": 6.474, "c": 8.74}, "sites": [["Li", "4e", 0, 0.25, 0.6401], ["Bi", "4a", 0, 0, 0], ["Zn", "4c", 0.25, 0.25, 0.25], ["O", "8h", 0, 0.0244, 0.2339], ["O", "8i", 0.2354, 0.25, 0.0023]], "relaxed_in": "r²SCAN", "starting_structure": "a calculated one from the Alexandria database"}, "values": {"mean_charges_e": {"Li": 0.91, "Bi": 2.53, "Zn": 1.35, "O": -1.2}, "mean_basin_volumes_Å3": {"Li": 3.5, "Bi": 12.7, "Zn": 8.9, "O": 15.2}}, "ground_state": {"method": "r²SCAN", "program": "our DFT code", "energy_above_hull_meV_per_atom": 33, "magnetic_order": "none"}, "run_times": {"this_property": ["Our DFT code, r²SCAN single point with Bader charges (14 atoms, 6×6×6 k-mesh): 28 s on 4 vCPUs (Intel Xeon)."]}}